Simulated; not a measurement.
{"formula": "Ag2MgSiSe4", "space_group": "I-42m", "property": "infrared spectrum", "method": {"name": "r²SCAN+rVV10, from the harmonic vibrations at Γ and the Born charges, with the response to a field in r²SCAN", "program": "dft", "known_error": "In our tests of r²SCAN on 200 measured infrared and Raman lines of 41 crystals, half of the frequencies were within 1.6% and nine in ten within 7%, soft ones worst, but no intensity was compared with a measurement."}, "notes": ["By symmetry, the optical modes are 2A1 + 2B1, seen in Raman spectra alone; 4B2 + 6E, seen in both Raman and infrared spectra; and A2, seen in neither.", "Only a few kinds of bond are examined in naming a mode's motion, so it may also stretch others.", "The lines are at their harmonic, transverse frequencies. Stability away from Γ wasn't calculated. Intensities are areas, averaged over directions and for a mole of the formula as it's written. A relative one has the largest as 100, and is null where symmetry forbids the line. Brackets give the direction of the field that is absorbed. Only the main shares of the kinetic energy are given.", "The remaining notes are on the crystal's structure and ground state.", "r²SCAN+rVV10 puts Cu's and Ag's filled d levels too high, so such a compound's gap is typically 0.6 to 1.1 eV too narrow, and can close."], "caution": "Some of these results are doubtful; see the notes after them.", "structure": {"cell": {"a": 5.743, "c": 12.034}, "sites": [["Ag", "4d", 0, 0.5, 0.25], ["Mg", "2a", 0, 0, 0], ["Si", "2b", 0, 0, 0.5], ["Se", "8i", 0.2267, 0.2267, 0.3874]], "relaxed_in": "r²SCAN+rVV10", "starting_structure": "a calculated one, made by putting other elements into a structure from the Materials Project or the Crystallography Open Database and relaxing it with the learned potential PET-OMat"}, "values": {"infrared_active_lines": 10, "strongest_line_cm-1": 261, "its_intensity_km_per_mol": 659, "total_intensity_km_per_mol": 1920, "highest_polar_longitudinal_frequency_cm-1": 437, "lines": [{"frequency_cm-1": 35, "symmetry": "E (⊥ c)", "relative_intensity": 0, "raman_active": true, "kinetic_energy": "Se 47%, Ag 41%"}, {"frequency_cm-1": 43, "symmetry": "B1", "relative_intensity": null, "raman_active": true, "kinetic_energy": "Ag 76%, Se 24%"}, {"frequency_cm-1": 59, "symmetry": "E (⊥ c)", "relative_intensity": 0, "raman_active": true, "kinetic_energy": "Ag 76%, Se 19%"}, {"frequency_cm-1": 112, "symmetry": "B2 (∥ c)", "relative_intensity": 0, "raman_active": true, "kinetic_energy": "Se 60%, Mg 27%", "motion": "bends SiSe₄ groups"}, {"frequency_cm-1": 135, "symmetry": "B2 (∥ c)", "relative_intensity": 9, "raman_active": true, "kinetic_energy": "Ag 57%, Se 37%", "motion": "stretches Ag–Se"}, {"frequency_cm-1": 142, "symmetry": "E (⊥ c)", "relative_intensity": 15, "raman_active": true, "kinetic_energy": "Se 66%, Ag 31%", "motion": "stretches Ag–Se"}, {"frequency_cm-1": 150, "symmetry": "A2", "relative_intensity": null, "raman_active": false, "kinetic_energy": "Se 100%", "motion": "turns SiSe₄ groups"}, {"frequency_cm-1": 168, "symmetry": "A1", "relative_intensity": null, "raman_active": true, "kinetic_energy": "Se 100%", "motion": "bends SiSe₄ groups"}, {"frequency_cm-1": 170, "symmetry": "E (⊥ c)", "relative_intensity": 3, "raman_active": true, "kinetic_energy": "Se 80%, Ag 16%", "motion": "bends SiSe₄ groups"}, {"frequency_cm-1": 193, "symmetry": "B1", "relative_intensity": null, "raman_active": true, "kinetic_energy": "Se 76%, Ag 24%", "motion": "bends SiSe₄ groups"}, {"frequency_cm-1": 221, "symmetry": "A1", "relative_intensity": null, "raman_active": true, "kinetic_energy": "Se 100%", "motion": "stretches Si–Se symmetrically"}, {"frequency_cm-1": 261, "symmetry": "E (⊥ c)", "relative_intensity": 100, "raman_active": true, "kinetic_energy": "Mg 81%, Se 19%", "motion": "stretches Mg–Se"}, {"frequency_cm-1": 264, "symmetry": "B2 (∥ c)", "relative_intensity": 4, "raman_active": true, "kinetic_energy": "Mg 65%, Se 34%", "motion": "stretches Mg–Se"}, {"frequency_cm-1": 388, "symmetry": "E (⊥ c)", "relative_intensity": 84, "raman_active": true, "kinetic_energy": "Si 83%, Se 15%", "motion": "stretches Si–Se antisymmetrically"}, {"frequency_cm-1": 415, "symmetry": "B2 (∥ c)", "relative_intensity": 74, "raman_active": true, "kinetic_energy": "Si 82%", "motion": "stretches Si–Se antisymmetrically"}]}, "ground_state": {"method": "r²SCAN+rVV10", "program": "dft", "energy_above_hull_meV_per_atom": 55, "magnetic_order": "none"}, "notes_on_the_results": {"notes": ["The second strongest line, at 388 cm⁻¹, is 84% as strong as the strongest, so a small error could make them change places.", "The Born charges, as means over directions and each element's atoms, are 1.12 for Ag, 2.09 for Mg, 2.72 for Si and −1.76 for Se. A line's dipole needn't follow from the mean Born charges, since their principal values run from 1.42 to 2.43 for Mg and from −2.68 to −1.17 for Se."]}, "run_times": {"this_property": ["r²SCAN+rVV10 finite-difference Γ-point phonons with their ground state (8 atoms, 147 k-points): 63 s on 16 vCPUs (AMD EPYC).", "r²SCAN DFPT permittivity and Born charges with their ground state (8 atoms, 147 k-points, further k-points of its own for the field's response): 32 s on 16 vCPUs (AMD EPYC).", "Together these used 25 vCPU-minutes."]}}